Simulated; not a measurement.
{"formula": "CaAgSi2", "space_group": "Cmcm", "property": "orbital make-up of the electronic states", "method": {"name": "r²SCAN, with Löwdin's projections of the states", "program": "our DFT code", "known_error": "In our tests on 61 crystals, our DFT code and VASP agreed within 0.05 eV on a centre and 1 point on a share nine times in ten, but another choice of orbitals often changes a share by 10 to 60% of itself, and typically moves a centre by 0.1 eV, or by 0.3 for an early metal's d and 0.7 for a metal's p."}, "notes": ["Our DFT code projects the states on free atoms' orbitals, made orthogonal by Löwdin's method, and our own script averages over energy, so counts and shares are approximate.", "A shell's centre is the mean energy of the middle 80% of its filled states, over all its element's atoms, and its marks are the means around their 10% and 90% points. Its count includes its share of the bonds, so a formally empty shell has one too.", "Energies are from the Fermi level, and states are counted down to −12 eV, or −17 for Si 3p. A shell may have gaps between its marks, so its centre is a mean and needn't be a level. Weight in a distant band can pull a mark far out, and the centre too.", "Densities of states are of both spins, and are converged to about 5%, except beside narrow peaks and in dips. Those at the Fermi level are averaged over about 0.1 eV, so beside a steep edge they take in its tail.", "The rest of the states lies in shells that aren't named, such as most elements' outer s, or in no orbital, as between the atoms. Most metals' empty p shells aren't projected on, so their neighbours' counts and shares take in part of that weight.", "The empty d shell of Ca is projected on for the shares, and not for the counts.", "The d shell of Ca is wide enough to take in part of the neighbours' states, so its weight at the Fermi level can be too high."], "values": {"filled_shells": {"Ag 4d": {"electrons_per_atom": 9.8, "centre_eV": -5.54, "lower_mark_eV": -6.6, "upper_mark_eV": -4.1}, "Si 3p": {"electrons_per_atom": 3.4, "centre_eV": -3.38, "lower_mark_eV": -7.4, "upper_mark_eV": -0.8}}, "states_at_the_fermi_level_per_eV_per_atom": 0.22, "mean_states_per_eV_per_atom_in_ranges_from_the_fermi_level": {"−1.5 to 0 eV": 0.37, "−0.3 to 0 eV": 0.26, "0 to 0.3 eV": 0.23, "0 to 1.5 eV": 0.27}, "shares_at_the_fermi_level_percent": {"Si 3p": 54, "Ca 3d": 23, "Ag 4d": 7, "the rest": 16}, "states_at_the_fermi_level_per_eV_per_atom_of_its_element": {"Ca 3d": 0.21, "Ag 4d": 0.058, "Si 3p": 0.24}}, "structure": {"cell": {"a": 4.266, "b": 17.303, "c": 4.255}, "sites": [["Ca", "4c", 0, 0.1014, 0.25], ["Ag", "4c", 0, 0.7487, 0.25], ["Si", "4c", 0, 0.3347, 0.25], ["Si", "4c", 0, 0.4682, 0.25]], "relaxed_in": "r²SCAN", "starting_structure": "a calculated one, made by putting other elements into a structure from the Materials Project or the Crystallography Open Database and relaxing it with the learned potential PET-OMat"}, "ground_state": {"method": "r²SCAN", "program": "our DFT code", "energy_above_hull_meV_per_atom": 42, "magnetic_order": "none"}, "notes_on_the_results": {"notes": ["Within 1.5 eV of the Fermi level the density of states, per eV and atom and averaged over about 0.1 eV, is highest (0.53) at the lower end of that range. Within 1.5 eV of the Fermi level it is lowest (0.22) at −0.05 eV."]}, "run_times": {"this_property": ["Our DFT code, r²SCAN single point with density of states, 2 runs (8 atoms, 648 k-points, 16×16×16 k-mesh for the density of states): 22 to 24 s each on 16 vCPUs (AMD EPYC).", "Of these, the runs added for the analysis of the shells (methods run: r²SCAN) used 5.9 vCPU-minutes.", "Of these, the runs added for the analysis of the Fermi level (methods run: r²SCAN) used 6.4 vCPU-minutes.", "A calculation may also rest on runs that weren't added for it."]}}